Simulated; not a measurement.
{"formula": "ScZr2Ru3", "space_group": "P-3m1", "property": "Mössbauer parameters", "of": {"nucleus": "99Ru"}, "method": {"name": "r²SCAN", "program": "dft", "known_error": "In our tests its isomer shifts missed 11 measured ones by 0.06 mm/s on average, of a range of 1.9."}, "notes": ["The parameters are for atoms at rest. Velocities are for the γ ray of 89.4 keV. The coupling is eQVzz, for the excited level's tabulated quadrupole moment Q of +231 mb (Stone, IAEA, INDC(NDS)-0833, 2021). A site's number counts its element's sites in the structure's order.", "The isomer shift is against Ru metal, from the density at the nucleus by a straight line that is fitted to the measured shifts of 11 sites. Four of those are complex ions, which we calculated in salts of our own choice. We haven't compared this nucleus's calculated couplings with measured ones."], "values": {"sites": {"Ru1": {"isomer_shift_mm_per_s": -0.07, "quadrupole_coupling_mm_per_s": 0.05, "Vzz_1e21_V_per_m2": 0.71, "asymmetry": 0, "Vzz_axis": "along c (towards a neighbouring Zr)"}, "Ru2": {"isomer_shift_mm_per_s": -0.06, "quadrupole_coupling_mm_per_s": -0.08, "Vzz_1e21_V_per_m2": -1.07, "asymmetry": 0, "Vzz_axis": "along c (along its bonds to Sc and Zr)"}, "Ru3": {"isomer_shift_mm_per_s": -0.08, "quadrupole_coupling_mm_per_s": 0.05, "Vzz_1e21_V_per_m2": 0.65, "asymmetry": 0, "Vzz_axis": "along c (along its bonds to Sc and Zr)"}}, "mean_isomer_shift_mm_per_s": -0.07}, "structure": {"cell": {"a": 4.58, "c": 11.212}, "sites": [["Sc", "2d", "1/3", "2/3", 0.1648], ["Zr", "1a", 0, 0, 0], ["Zr", "1b", 0, 0, 0.5], ["Zr", "2d", "1/3", "2/3", 0.6714], ["Ru", "2c", 0, 0, 0.2516], ["Ru", "2d", "1/3", "2/3", 0.4183], ["Ru", "2d", "1/3", "2/3", 0.9169]], "relaxed_in": "r²SCAN", "starting_structure": "a calculated one from the Alexandria database"}, "ground_state": {"method": "r²SCAN", "program": "dft", "energy_above_hull_meV_per_atom": 0, "magnetic_order": "none"}, "notes_on_the_results": {"notes": ["At Ru1, a coarser mesh of k-points changes the quadrupole coupling by 0.01 mm/s.", "By Löwdin's projections, Ru1's d orbitals hold 7.49 electrons, and dxy + dx²−y² − (dxz + dyz)/2 − dz² is +0.03, with z along the axis of Vzz; Ru2's d orbitals hold 7.45 electrons, and dxy + dx²−y² − (dxz + dyz)/2 − dz² is −0.03, with z along the axis of Vzz; Ru3's d orbitals hold 7.50 electrons, and dxy + dx²−y² − (dxz + dyz)/2 − dz² is +0.01, with z along the axis of Vzz. These counts move charge from anions to cations, so they compare only between sites with like neighbours, and to about 0.03 electron. A positive imbalance makes Vzz more positive, but uneven p orbitals, which aren't counted, often outweigh it."]}, "run_times": {"this_property": ["r²SCAN single point with electric field gradients (12 atoms, 1,125 k-points): 13 s on 16 vCPUs (AMD EPYC).", "r²SCAN single point with electric field gradients (12 atoms, 605 k-points): 38 s on 4 vCPUs (AMD EPYC).", "r²SCAN single point (12 atoms, 605 k-points): 47 s on 4 vCPUs (AMD EPYC).", "Together these used 9.1 vCPU-minutes."]}}